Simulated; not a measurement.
{"property": "formation energy and charge levels of a defect in a 2D semiconductor or insulator", "host": "monolayer PtSe₂ (1T)", "formula": "PtSe2", "defect": "an adatom of Ge", "symbol": "Ge_ad", "series": ["Adatoms on monolayer PtSe₂, with what is put in changing", "Monolayers with Ge as an adatom, with the host changing"], "method": "Plane-wave PAW DFT in our DFT code, on a free-standing monolayer that repeats only in its plane, with no symmetry and no vibrations. r²SCAN+rVV10 made 106 rough relaxations in a cell of 36 sites at one k-point, from different sites, remade bonds, random moves and net spins, and from the lowest neutral shapes among 120 relaxations in a learned potential. The search had no starts from the learned potential PET-MAD. In 3,051 other cases its starts gave a neutral form over 0.1 eV (4% of a typical gap) below the other first starts' in 1.0%, and such a form of another defect in 2.4%. That test covered only neutral states. r²SCAN+rVV10 relaxed the lowest few at each charge in the main cell of 75 sites at Γ, and HSE06, which has no dispersion here, relaxed the lowest few of those, and each charge's shape at the next. r²SCAN+rVV10 also tried HSE06's lowest. rev-vdW-DF2 relaxed only r²SCAN+rVV10's lowest, or failing that HSE06's. Each of these three functionals has its own lattice, which is held. Forces were brought under 0.025 eV/Å. The charges from −2 to +2 were tried. The screened hybrid is a single point on HSE06's structure. It is r²SCAN with a share of exact exchange that follows the sheet's calculated screening, from 6% at short range to 100% at long range. Spin–orbit coupling is only in the values that name it, which are single points with any moment along the normal. Each listed charge's lowest state in the main cell was tested by our DFT code's search for lower electronic states. A charged cell is corrected to a lone defect by our own form of the dielectric-slab correction (after Komsa and others, Phys. Rev. X 4, 031044), with r²SCAN+rVV10's static polarisabilities and the far atoms' potentials.", "lab_check_and_known_error": "This kind missed its lab check for levels, sites and ionisation energies, and passed it for the type of doping. The levels were measured by tunnelling in Mo and W dichalcogenides on substrates, while these sheets are free, and are themselves uncertain by 0.1 to 0.35 eV. With spin–orbit shifts added, HSE06's one-electron levels missed 21 measured depths by 0.30 eV on average (14% of the gap, against a mark of 10%), mostly by being shallower, and ordered 87% of clearly different pairs rightly. Its charge transition levels missed 12 by 0.29 eV (15%), the screened hybrid's by 0.27 (14%), and both ordered only 55% rightly. HSE06 had the measured type of doping in 24 of 26 cases, and the site, shape or spin in 10 of 14, some of them measured on thicker crystals, and two hosts' ionisation energies missed by 3% on average. Before doubtful measurements were set aside those were 25 of 29, 10 of 15 and, for three hosts, 6%. No formation energy was checked against a measurement. In r²SCAN+rVV10, and mostly in Mo and W dichalcogenides, a cell about twice as large moved formation energies and levels by 0.02 eV on average (under 1% of the mean energy or gap), though a shallow carrier's can move by 0.2. In that functional VASP repeated 49 formation energies to 0.02 eV on average (0.7% of their mean size), and 99 levels to under 0.01 eV (0.3% of the gap). In 59 cases from across this kind, a search with three times the starts found an HSE06 state that was over 0.1 eV lower (4% of a typical gap) at 10 of 195 charges, by up to 0.85 eV, though at none in a Mo or W dichalcogenide.", "definitions": "A defect counts as named while its guests stay near their sites and no other atom leaves its own by most of a bond. Other defects of the same atoms, such as swaps, weren't searched in full. Charge transition levels are thermodynamic, between the lowest shapes and spins found at each charge, and include the weakly screened energy of charging a sheet in vacuum. Of the band gaps, only the screened hybrid's and G₀W₀'s have that energy too, so a level just beyond another method's edge (a negative depth) can be inside a free sheet's gap. The screened hybrid's depths can be a few tenths of an eV too large, as its gap is mostly wider than G₀W₀'s and lacks spin–orbit coupling. A substrate or a dielectric would narrow the gap, and make donors and acceptors shallower. A carrier spreads over the cell if its mean weight on the outer half of the atoms is over 60% of that on all. A charge that is only such a carrier isn't counted, and a method that doesn't hold a charge has no value for its levels. A defect that is positive at mid-gap acts as a donor, and one that is negative as an acceptor, while a neutral one may still be a deep trap. There two charges are given where a level lies within 0.1 eV, and a neutral defect's spread carrier counts as given up. The screening length is 2π times the in-plane polarisability. One-electron levels are Kohn–Sham eigenvalues above that method's valence band, aligned by the far atoms with no charge correction. They're among the ten bands on either side of the last filled one, less those that spread over the cell. Without spin or spin–orbit coupling each holds two electrons. HSE06's solid reservoirs have r²SCAN+rVV10's cells, which are scaled to its own minimum unless they hold layers, chains or molecules. In a limit that is rich in one of the host's elements, the monolayer sets the other's, and no further compound is considered. A method in which the monolayer is unstable against its elements has no such limits. Heights count from the bent sheet, and nearest atoms are in Å from the defect's middle, with z along the normal. Moments are Hirshfeld's. A small v is a vacancy.", "notes": ["HSE06 suits metals poorly, so its formation energies that rest on metallic Pt are less sure, though the levels don't rest on that. In HSE06, r²SCAN+rVV10 and rev-vdW-DF2 that metal has a cohesion of about 4.9, 6.1 and 5.9 eV an atom.", "In HSE06 the level to the charge -2 lies well inside the conduction band, and isn't listed.", "In HSE06 the charge -1 is stable over less than 0.15 eV, which is within the method's error."], "host_values": {"lattice_constants_Å": {"HSE06": [3.692], "r²SCAN+rVV10": [3.684], "rev-vdW-DF2": [3.719]}, "bonds_in_HSE06_Å": {"Pt–Se": [2.5]}, "band_gap_eV": {"HSE06": 1.98, "screened hybrid": 2.47, "r²SCAN+rVV10": 1.57, "rev-vdW-DF2": 1.3, "r²SCAN+rVV10 with spin–orbit coupling": 1.4, "G₀W₀ from r²SCAN, on HSE06's structure": 2.35}, "valence_band_from_the_vacuum_eV": {"HSE06": -6.13, "screened hybrid": -6.44, "r²SCAN+rVV10": -5.95, "rev-vdW-DF2": -5.86, "r²SCAN+rVV10 with spin–orbit coupling": -5.75}, "static_screening_length_in_r²SCAN+rVV10_Å": 45.9, "formation_energy_eV_per_formula_unit": {"HSE06": -1.55, "r²SCAN+rVV10": -1.06, "rev-vdW-DF2": -0.88}}, "formation_energy_when_neutral_eV": {"caution": "Some of these results are doubtful; see the notes after them.", "from diamond-structure Ge": {"HSE06": 1.55, "r²SCAN+rVV10": 1.6, "rev-vdW-DF2": 1.26}, "notes_on_the_results": {"caution": ["The defect overlaps its images, so this value depends on the cell's size. In r²SCAN+rVV10 it moves by +0.20 eV from Γ to the zone's boundary."]}}, "energy_released_as_the_free_neutral_atom_joins_the_sheet_eV": {"HSE06": 2.18, "r²SCAN+rVV10": 2.46, "rev-vdW-DF2": 2.56}, "charge_with_the_Fermi_level_at_mid_gap": {"HSE06": "0", "screened hybrid": "0", "r²SCAN+rVV10": "0", "rev-vdW-DF2": "0"}, "charges_stable_within_the_gap": {"HSE06": [1, 0, -1], "screened hybrid": [2, 1, 0, -1]}, "charge_transition_levels": [{"transition": "(+2/+1)", "from_the_vacuum_eV": {"HSE06": -6.14, "screened hybrid": -6.2, "r²SCAN+rVV10": -6.17, "rev-vdW-DF2": -6.16, "r²SCAN+rVV10 with spin–orbit coupling": -6.17}, "above_the_valence_band_eV": {"HSE06": 0.0, "screened hybrid": 0.25, "r²SCAN+rVV10": -0.22, "rev-vdW-DF2": -0.3, "r²SCAN+rVV10 with spin–orbit coupling": -0.42}, "below_the_conduction_band_eV": {"HSE06": 1.98, "screened hybrid": 2.23, "r²SCAN+rVV10": 1.8, "rev-vdW-DF2": 1.6, "r²SCAN+rVV10 with spin–orbit coupling": 1.81}}, {"transition": "(+1/0)", "from_the_vacuum_eV": {"HSE06": -5.63, "screened hybrid": -5.62, "r²SCAN+rVV10": -5.6, "rev-vdW-DF2": -5.66, "r²SCAN+rVV10 with spin–orbit coupling": -5.61}, "above_the_valence_band_eV": {"HSE06": 0.5, "screened hybrid": 0.82, "r²SCAN+rVV10": 0.35, "rev-vdW-DF2": 0.2, "r²SCAN+rVV10 with spin–orbit coupling": 0.15}, "below_the_conduction_band_eV": {"HSE06": 1.48, "screened hybrid": 1.65, "r²SCAN+rVV10": 1.22, "rev-vdW-DF2": 1.1, "r²SCAN+rVV10 with spin–orbit coupling": 1.25}}, {"transition": "(0/-1)", "from_the_vacuum_eV": {"HSE06": -4.26, "screened hybrid": -4.36, "r²SCAN+rVV10": -4.39, "rev-vdW-DF2": -4.44, "r²SCAN+rVV10 with spin–orbit coupling": -4.38}, "above_the_valence_band_eV": {"HSE06": 1.87, "screened hybrid": 2.08, "r²SCAN+rVV10": 1.56, "rev-vdW-DF2": 1.42, "r²SCAN+rVV10 with spin–orbit coupling": 1.37}, "below_the_conduction_band_eV": {"HSE06": 0.11, "screened hybrid": 0.4, "r²SCAN+rVV10": 0.02, "rev-vdW-DF2": -0.12, "r²SCAN+rVV10 with spin–orbit coupling": 0.03}}], "agreement_of_the_methods": "HSE06, r²SCAN+rVV10 and rev-vdW-DF2 agree on the sign of the formation energy from the elements, and span 0.34 eV, or 21% of the largest. HSE06, screened hybrid, r²SCAN+rVV10 and rev-vdW-DF2 agree on its charge at mid-gap. From the vacuum, the 4 functionals' (+2/+1) levels span 0.06 eV, or 3% of HSE06's gap. From the vacuum, the 4 functionals' (+1/0) levels span 0.06 eV, or 3% of HSE06's gap. From the vacuum, the 4 functionals' (0/-1) levels span 0.18 eV, or 9% of HSE06's gap.", "states": [{"charge": 2, "method": "HSE06", "net_spin_μB": 0, "structure": "One Ge lies 1.50 Å beyond the sheet's outer plane of atoms, in line with a site of Pt along the normal, with 3 Se at 2.61 Å and 1 Pt at 2.78 Å.", "Bader_charges_e": ["Ge +0.90"], "one_electron_levels_in_the_gap_eV": {"HSE06": ["1.42 (×2): empty, 54% on Se, 31% on Pt, 16% on Ge", "1.81 (×3): empty, 59% on Se, 37% on Pt"], "r²SCAN+rVV10 with spin–orbit coupling": ["0.80 (×4): empty", "1.14 (×4): empty", "1.24 (×2): empty"]}, "charge_correction_eV": 3.17, "nearest_atoms": ["Ge 0.00 0.00 2.89", "Se 0.00 2.19 1.47", "Se 1.90 -1.09 1.47", "Se -1.90 -1.09 1.47", "Pt 0.00 0.00 0.12"]}, {"charge": 1, "method": "HSE06", "net_spin_μB": 1, "structure": "One Ge lies 1.26 Å beyond the sheet's outer plane of atoms, in line with a site of Pt along the normal, with 3 Se at 2.54 and 2.66 (×2) Å and 1 Pt at 2.62 Å. Of the host's atoms, these have drawn apart: Pt–Se from 2.50 to 3.20 Å. The sheet bends by 0.1 Å across the cell.", "largest_moments_μB": ["Se 0.36", "Pt 0.30", "Se 0.12"], "Bader_charges_e": ["Ge +0.80"], "one_electron_levels_in_the_gap_eV": {"HSE06": ["0.27: up, filled, 68% on Se, 30% on Pt", "1.54: up, empty, 51% on Se, 30% on Pt, 18% on Ge", "1.90: up, empty, 59% on Se, 35% on Pt, 6% on Ge", "1.39: down, empty, 59% on Se, 36% on Pt, 5% on Ge", "1.56: down, empty, 51% on Se, 30% on Pt, 18% on Ge", "1.91: down, empty, 59% on Se, 35% on Pt, 6% on Ge"], "r²SCAN+rVV10 with spin–orbit coupling": ["0.20: filled", "0.78: empty", "0.93 (×2): empty", "1.27 (×2): empty"]}, "charge_correction_eV": 0.8, "nearest_atoms": ["Ge 0.00 0.00 2.66", "Se 2.07 -1.19 1.79", "Pt -0.27 0.16 0.06", "Se -2.11 -0.98 1.39", "Se -0.21 2.32 1.39"], "next_states_found": [{"higher_by_eV": {"HSE06": 0.19}, "net_spin_μB": 1, "structure": "One Ge lies 1.54 Å beyond the sheet's outer plane of atoms, with 2 Se at 2.53 Å and 1 Pt at 2.80 Å."}]}, {"charge": 0, "method": "HSE06", "net_spin_μB": 0, "structure": "One Ge lies 1.09 Å beyond the sheet's outer plane of atoms, with 1 Pt at 2.46 Å and 3 Se at 2.50 and 2.77 (×2) Å. Of the host's atoms, these have drawn apart: Pt–Se from 2.50 to 3.55 Å. The sheet bends by 0.2 Å across the cell.", "Bader_charges_e": ["Ge +0.73"], "one_electron_levels_in_the_gap_eV": {"HSE06": ["0.45: filled, 69% on Se, 25% on Pt, 6% on Ge", "1.68: empty, 49% on Se, 29% on Pt, 22% on Ge"], "r²SCAN+rVV10 with spin–orbit coupling": ["0.36 (×2): filled", "1.07 (×2): empty"]}, "nearest_atoms": ["Ge 0.00 0.00 2.51", "Pt -0.57 0.33 0.14", "Se 2.10 -1.22 1.90", "Se -0.49 2.49 1.40", "Se -2.41 -0.83 1.40"], "next_states_found": [{"higher_by_eV": {"HSE06": 0.15}, "net_spin_μB": 0, "structure": "One Se lies 0.54 Å outwards and 1.01 Å sideways from a site of Se, with 1 Ge at 2.36 Å and 2 Pt at 2.47 and 2.60 Å. From it, that site's other neighbours are 1 Pt at 3.71 Å. One Ge lies 0.72 Å beyond the sheet's outer plane of atoms, bridging two atoms, with 2 Se at 2.36 and 2.74 Å and 2 Pt at 2.44 and 3.00 Å. The sheet bends by 0.3 Å across the cell."}, {"higher_by_eV": {"HSE06": 0.5}, "net_spin_μB": 2, "structure": "One Ge lies 1.28 Å beyond the sheet's outer plane of atoms, with 3 Se at 2.46 and 2.73 (×2) Å and 1 Pt at 2.64 Å. Of the host's atoms, these have drawn apart: Pt–Se from 2.50 to 3.24 Å. The sheet bends by 0.2 Å across the cell."}]}, {"charge": -1, "method": "HSE06", "net_spin_μB": 1, "structure": "One Ge lies 1.15 Å beyond the sheet's outer plane of atoms, bridging two atoms, with 3 Se at 2.43 and 2.84 (×2) Å and 1 Pt at 2.50 Å. Of the host's atoms, these have drawn apart: Pt–Se from 2.50 to 3.52 Å. The sheet bends by 0.2 Å across the cell.", "largest_moments_μB": ["Ge 0.31", "Pt 0.08", "Pt 0.08", "Se 0.07", "Se 0.06"], "Bader_charges_e": ["Ge +0.53"], "one_electron_levels_in_the_gap_eV": {"HSE06": ["0.62: up, filled, 66% on Se, 26% on Pt, 8% on Ge", "1.35: up, filled, 46% on Se, 27% on Ge, 26% on Pt", "0.03: down, filled, 83% on Se, 12% on Pt, 5% on Ge", "0.64: down, filled, 66% on Se, 26% on Pt, 7% on Ge", "1.94: down, empty, 53% on Se, 32% on Pt, 15% on Ge"], "r²SCAN+rVV10 with spin–orbit coupling": ["0.51 (×2): filled", "0.97: filled", "1.30: empty"]}, "charge_correction_eV": 0.75, "nearest_atoms": ["Ge 0.00 0.00 2.57", "Se 2.02 -1.17 1.89", "Pt -0.65 0.38 0.18", "Se -2.48 -0.75 1.41", "Se -0.59 2.53 1.40"]}], "lowest_neutral_shapes_of_the_search": [{"method": "r²SCAN+rVV10, roughly, in the small cell", "above_the_lowest_eV": 0.0, "net_spin_μB": 0, "structure": "One Ge lies 1.10 Å beyond the sheet's outer plane of atoms, with 1 Pt at 2.46 Å and 3 Se at 2.49 and 2.75 (×2) Å. Of the host's atoms, these have drawn apart: Pt–Se from 2.51 to 3.49 Å."}, {"method": "r²SCAN+rVV10, roughly, in the small cell", "above_the_lowest_eV": 0.26, "net_spin_μB": 0, "structure": "One Se lies 0.51 Å outwards and 1.00 Å sideways from a site of Se, with 1 Ge at 2.34 Å and 2 Pt at 2.47 and 2.62 Å. From it, that site's other neighbours are 1 Pt at 3.67 Å. One Ge lies 0.77 Å beyond the sheet's outer plane of atoms, bridging two atoms, with 2 Se at 2.34 and 2.73 Å and 2 Pt at 2.43 and 3.05 Å."}, {"method": "r²SCAN+rVV10, roughly, in the small cell", "above_the_lowest_eV": 0.3, "net_spin_μB": 2, "structure": "One Ge lies 1.28 Å beyond the sheet's outer plane of atoms, in a hollow, with 3 Se at 2.47 and 2.70 (×2) Å and 1 Pt at 2.62 Å. Of the host's atoms, these have drawn apart: Pt–Se from 2.51 to 3.18 Å."}, {"method": "r²SCAN+rVV10, roughly, in the small cell", "above_the_lowest_eV": 0.46, "net_spin_μB": 0, "structure": "One Ge lies 1.51 Å beyond the sheet's outer plane of atoms, with 2 Se at 2.46 and 2.51 Å and 1 Pt at 2.76 Å."}], "run_times": ["r²SCAN+rVV10 single point in our DFT code (36 atoms): 16 s on 4 vCPUs (AMD EPYC).", "r²SCAN+rVV10 rough relaxations of the search, up to eight in turn, in our DFT code, 18 runs (37 atoms): 50 to 2,326 s each on 4 vCPUs (AMD EPYC 9755).", "relaxations with a learned potential, and not DFT (37 atoms): 5 s on one shared H100.", "r²SCAN+rVV10 single point in our DFT code, 7 runs (75 to 76 atoms): 33 to 166 s each on 16 vCPUs (AMD EPYC, AMD EPYC 9755).", "r²SCAN+rVV10 relaxation in our DFT code, 11 runs (76 atoms): 109 to 425 s each on 16 vCPUs (AMD EPYC 9755, Intel Xeon 6975P-C).", "HSE06 single point in our DFT code (75 atoms): 15 s on one H200.", "HSE06 relaxation in our DFT code, 12 runs (76 atoms): 12 to 20 s each on one H100.", "HSE06 search for a lower electronic state in our DFT code, 5 runs (76 atoms): 25 to 42 s each on one H100.", "r²SCAN+rVV10 search for a lower electronic state in our DFT code, 5 runs (76 atoms): 320 to 672 s each on 16 vCPUs (AMD EPYC 9755).", "screened hybrid single point in our DFT code (75 atoms): 23 s on one H200.", "screened hybrid single point with a search for a lower electronic state in our DFT code, 5 runs (76 atoms): 38 to 85 s each on one H100.", "rev-vdW-DF2 single point in our DFT code (75 atoms): 21 s on 16 vCPUs (AMD EPYC).", "rev-vdW-DF2 relaxation with a search for a lower electronic state in our DFT code, 5 runs (76 atoms): 74 to 236 s each on 16 vCPUs (AMD EPYC 9755, Intel Xeon 6975P-C).", "r²SCAN+rVV10 spin–orbit single point in our DFT code (75 atoms): 12 s on one H100.", "r²SCAN+rVV10 spin–orbit single point with a search for a lower electronic state in our DFT code, 5 runs (76 atoms): 25 to 33 s each on one H100."]}